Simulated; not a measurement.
{"formula": "CsAuSe4", "space_group": "Cmcm", "property": "Bader charges", "method": {"name": "r²SCAN+rVV10, with Bader's analysis of the density", "program": "our DFT code", "known_error": "In our tests on over 100 crystals, our DFT code's and VASP's mean charges of an element differed by 0.01 e in the median, and by about 0.3 e at most, in perchlorates, where our DFT code's match a calculation with all the electrons."}, "notes": ["A Bader charge is not an oxidation state: in a salt it's usually smaller, and in an alloy it also counts how the atoms share the space.", "Our own script averages the atoms' charges, and gives any maximum of the density on a bond between two like atoms of a non-metal or metalloid to those atoms.", "The values leave out spin–orbit coupling."], "caution": "The crystal's structure or ground state is in some doubt; see the notes after the results.", "values": {"mean_charges_e": {"Cs": 0.81, "Au": 0.15, "Se": -0.24}, "mean_basin_volumes_Å3": {"Cs": 38.5, "Au": 26.8, "Se": 31.7}}, "structure": {"cell": {"a": 9.804, "b": 10.604, "c": 7.918}, "sites": [["Cs", "4c", 0, 0.1593, 0.25], ["Au", "4c", 0, 0.6182, 0.25], ["Se", "16h", 0.1792, 0.3917, 0.5202]], "relaxed_in": "r²SCAN+rVV10", "starting_structure": "a calculated one from the Alexandria database"}, "ground_state": {"method": "r²SCAN+rVV10", "program": "our DFT code", "energy_above_hull_meV_per_atom": 64, "magnetic_order": "none"}, "notes_on_the_results": {"notes": ["The basins leave out 7% of the cell, where the density is under 0.001 electrons per bohr³.", "The remaining notes are on the crystal's structure and ground state.", "Another structure of this formula, one built by analogy with a form of CsAgSe₄, in space group P2_12_12_1, lies 33 meV per atom below the crystal.", "At its size, the gap in r²SCAN+rVV10 is typically 20 to 40% too narrow, by our tests, and can be under half the real one."]}, "run_times": {"this_property": ["Our DFT code, r²SCAN+rVV10 single point with Bader charges (12 atoms, 96 k-points): 51 s on 4 vCPUs (Intel Xeon)."]}}